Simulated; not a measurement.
{"formula": "Mg3In2F8", "space_group": "C2/m", "property": "Bader charges", "method": {"name": "r²SCAN+rVV10, with Bader's analysis of the density", "program": "our DFT code", "known_error": "In our tests on over 100 crystals, our DFT code's and VASP's mean charges of an element differed by 0.01 e in the median, and by about 0.3 e at most, in perchlorates, where our DFT code's match a calculation with all the electrons."}, "notes": ["A Bader charge is not an oxidation state: in a salt it's usually smaller, and in an alloy it also counts how the atoms share the space.", "Our own script averages the atoms' charges, and gives any maximum of the density on a bond between two like atoms of a non-metal or metalloid to those atoms.", "The remaining notes are on the crystal's structure and ground state.", "The gap of a halide in r²SCAN+rVV10 is typically 25 to 35% too narrow, by our tests."], "values": {"mean_charges_e": {"Mg": 1.79, "In": 0.89, "F": -0.89}, "mean_basin_volumes_Å3": {"Mg": 4.4, "In": 35.8, "F": 15.5}}, "structure": {"cell": {"a": 14.447, "b": 5.971, "c": 5.167, "beta": 109.3}, "sites": [["Mg", "2a", 0, 0, 0], ["Mg", "4h", 0, 0.2558, 0.5], ["In", "4i", 0.3115, 0, 0.8328], ["F", "4i", 0.071, 0, 0.3971], ["F", "4i", 0.4184, 0, 0.5617], ["F", "8j", 0.076, 0.2389, 0.8963]], "relaxed_in": "r²SCAN+rVV10", "starting_structure": "a calculated one from the Alexandria database"}, "ground_state": {"method": "r²SCAN+rVV10", "program": "our DFT code", "energy_above_hull_meV_per_atom": 83, "magnetic_order": "none"}, "run_times": {"this_property": ["Our DFT code, r²SCAN+rVV10 single point with Bader charges (13 atoms, 200 k-points): 10 s on 16 vCPUs (AMD EPYC)."]}}